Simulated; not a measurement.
{"formula": "La2Pd4Pt2P", "space_group": "I4/mmm", "property": "plasma frequency and Fermi velocity", "method": {"name": "r²SCAN", "program": "The DFT code and BoltzTraP2 26.3.1", "known_error": "In our tests on 28 metals, its plasma frequencies missed the measured ones by 13% in the median and were mostly too high, most of all in the magnets Fe and FeSn, at 1.7 and 2.6 times the measured."}, "notes": ["BoltzTraP2 interpolated the bands from 726 irreducible k-points. The sums over the Fermi surface are at 300 K, without spin–orbit coupling. The plasma frequency is Drude's, unscreened. All electrons are taken to have one mean free path λ, which isn't calculated. Correlations that make electrons heavier are left out."], "values": {"plasma_frequency_eV": 4.09, "rms_fermi_velocity_1e5_m_per_s": 6.79, "resistivity_times_mean_free_path_1e-16_ohm_m2": 20.6, "lowest_plasma_frequency_eV": 2.82, "highest_plasma_frequency_eV": 5.86, "resistivity_times_mean_free_path_along_best_axis_1e-16_ohm_m2": 10.1, "resistivity_times_mean_free_path_along_worst_axis_1e-16_ohm_m2": 43.2}, "structure": {"cell": {"a": 6.158, "c": 8.925}, "sites": [["La", "4d", 0, 0.5, 0.25], ["Pd", "8h", 0.272, 0.272, 0], ["Pt", "4e", 0, 0, 0.264], ["P", "2a", 0, 0, 0]], "relaxed_in": "r²SCAN", "starting_structure": "a calculated one from the Alexandria database"}, "ground_state": {"method": "r²SCAN", "program": "dft", "energy_above_hull_meV_per_atom": 50, "magnetic_order": "none"}, "notes_on_the_results": {"notes": ["The plasma frequency is 2.82 eV in the ab plane and 5.86 along c, with a root mean square of 4.09. On their own k-mesh, these sums have 0.26 states per eV and atom at the Fermi level.", "The resistivity times λ is 43.2 × 10⁻¹⁶ Ω m² in the ab plane and 10.1 along c, with a harmonic mean of 20.6."]}, "run_times": {"this_property": ["r²SCAN single point with band energies (9 atoms, 7×7×7 k-mesh, bands at 50 k-points): 16 s on 4 vCPUs (AMD EPYC).", "r²SCAN single point with band energies, 6 runs (9 atoms, 7×7×7 k-mesh): from 12 s (bands at 126 k-points) to 21 s (bands at 320 k-points) on 16 vCPUs (AMD EPYC), summing to 1.7 min.", "BoltzTraP2, band interpolation and Boltzmann transport, 4 runs (9 atoms, 3 bands): from 5 s (50 irreducible k-points) to 7 s (726 irreducible k-points) on 4 vCPUs (AMD EPYC), summing to 25 s.", "Together these used 30 vCPU-minutes."]}}